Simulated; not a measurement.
{"step": "Al(CH3CH(CH2)CH3)2F* → Al(CH3CH(CH2)CH3)F* + CH3CH(CH2)CH3*", "abbreviations": {"CH3CH(CH2)CH3": "isobutyl, C4H9"}, "face": "γ-TiAl(110)", "about": "Part of a network of reactions for the thermal atomic layer deposition of TiAl on itself. The slab was cut from the crystal at rev-vdW-DF2's lattice (a = 2.808, c = 4.064 Å), and is 8.4 Å thick, with its lowest 57% of atoms held and Al outermost. Its indices are those of the usual four-atom cell, whose a is √2 times that one. In rev-vdW-DF2 it had the lowest surface energy, by only 1 to 3%, of 8 endings of 5 low-index faces that aren't polar, each in its smallest cell, at chemical potentials midway between those of the film's equilibria with its two neighbouring solids. In rev-vdW-DF2's tests of this slab with Cl, CO and an adatom, a finer k-mesh than the energies' moved an energy of adsorption by up to 0.02 eV (1.3%), a wider cell (where the site was the same) by 0.02 eV (1.4%), and more held layers by 0.09 eV (6.0%), where the percentages are of those energies' mean size. The film is taken to be this form of the crystal, though it may grow in another, or be amorphous. The clean slab has no moment in rev-vdW-DF2, but r²SCAN+rVV10 has a magnetic state that is 5 meV an atom lower, which isn't used.", "method": "Plane-wave PAW DFT in our DFT code. rev-vdW-DF2 made the structures and vibrations, from starts that learned potentials proposed, and r²SCAN+rVV10, optB88-vdW and RPBE are single points on those structures. optB88-vdW is close kin to rev-vdW-DF2, so their agreement shows little, and RPBE has no dispersion, so it binds large fragments too weakly. A star marks what is adsorbed. Each fragment is alone in its cell on a clean face, where a film that grows is crowded and rough. Energies are electronic, with no zero-point energy unless they say so. The slab is Al64Ti48, with its lowest 64 atoms held, in a cell of 1.83 nm² by 27.5 Å, with a dipole correction. Its k-mesh is 2×2 shifted for structures and 2×2 shifted for energies, which are extrapolated from a Gaussian smearing of 0.2 eV. Each energy had a search for lower electronic states. rev-vdW-DF2's also tested for a magnet, and the other methods have spin only where it found one. Wavenumbers are with the slab held still, so by the reduced mass the stretch of a bond to one of its atoms is too low, by up to about half where that atom is much the lighter. Reactants and products are each at their lowest found, and apart, from runs that aren't among those timed here. Free molecules and solids were relaxed in rev-vdW-DF2 too, in cells and meshes of their own, and each method has one cutoff for them and the slab. Atoms count as bonded within 1.22 times the sum of their covalent radii plus 0.1 Å, and hollows of different stacking aren't told apart.", "search": "The learned potential PET-MAD began 18 scans and 40 guesses with the bonds half made, and refined the lowest, which it also tried at 24 other places. Another learned potential climbed from 32 copies of the lowest tops. DFT tried 5 of the lowest paths, and a lower one may exist. Moves between sites and conformers are taken to be faster than the step. One calculator jumped between all these structures, which is the likely cause of any warning on its trajectory's energy.", "known_errors": ["Against 15 barriers of small molecules on Ru, Rh, Ir and NiAl, derived from measurements (three are those of functionals that match molecular beams, one of them RPBE), the mean absolute error was 0.41 eV (46% of the mean size) in rev-vdW-DF2, 0.50 (55%) in r²SCAN+rVV10, 0.35 (39%) in optB88-vdW and 0.16 (18%) in RPBE. On average rev-vdW-DF2 put the 7 from the gas 0.56 eV (77%) too low, the 5 splittings on the surface 0.29 eV (31%) too low and the 3 recombinations 0.28 eV (22%) too high. In rev-vdW-DF2, 29 differences between them of over 0.2 eV (0.87 on average) were 58% off, and 86% had the right sign. So rev-vdW-DF2 missed our pass mark (0.2 eV and 25%, with differences under 50% off and 85% right in sign). RPBE met it. Trends between faces are barely tested. No measured case had a halogen, a precursor or a large ligand, or was on Mo or a silicide.", "In all 26 whole reactions that were checked against tabulated enthalpies (of metal halides, carbonyls and RuO₄), all four methods put the way from the gaseous precursor to the film too far uphill, by a mean 1.6 to 1.9 eV a molecule (47% to 57% of the mean size). Their spread doesn't show this error, and how it's shared among the steps is unknown.", "A random 162 steps were searched again on PET-MAD alone, about three times as hard and from another seed. In rev-vdW-DF2 its top was over 0.1 eV lower (about 14% of a typical barrier) in 24, and that much higher in 11. Only 10 of the lower ones were converged saddles that lead to the products, and those were at most 0.5 eV lower.", "As a test of the program alone, VASP made r²SCAN+rVV10 single points on the same structures for 1099 steps of smaller fragments without spin. Its barriers differed from our DFT code's by a mean 0.004 eV (0.6% of their mean size), and by at most 0.03."], "outcome": "The top is a saddle that was converged on DFT's forces, with a negative curvature along its mode. DFT relaxations from its two sides gave the structures before and after it. Those could stop at 0.05 eV/Å, so either may be a shelf and no true minimum.", "top_above_the_reactants_eV": {"rev-vdW-DF2": 0.12, "r²SCAN+rVV10": 0.16, "optB88-vdW": 0.12, "RPBE": 0.09, "range": "0.07 eV, 57% of their mean size (0.04 eV without RPBE)"}, "top_above_the_free_molecule_eV": {"rev-vdW-DF2": -1.58, "r²SCAN+rVV10": -1.77, "optB88-vdW": -1.65, "RPBE": -0.28, "range": "1.49 eV, 113% of their mean size (0.19 eV without RPBE)", "signs": "agree"}, "reaction_energy_eV": {"rev-vdW-DF2": 0.0, "r²SCAN+rVV10": 0.09, "optB88-vdW": 0.01, "RPBE": -0.27, "range": "0.36 eV, of values near zero (0.09 eV without RPBE)", "signs": "differ, but only by RPBE's"}, "rates": {"about": "By transition-state theory, at kT/h over the highest in free energy of the top and the two sides, with no tunnelling, diffusion or count of equivalent paths. Where two fragments meet, a constant is per site, and is to be multiplied by both coverages. The adsorbate's atoms vibrate harmonically on a rigid slab, with imaginary modes and those under 50 cm⁻¹ raised to that, which understates the entropy of what is loosely bound.", "°C": [200, 300, 400], "forward": {"rev-vdW-DF2_zero_point_change_to_the_top_eV": -0.01, "rev-vdW-DF2_prefactor_over_the_top_at_300_°C_per_s": "3.9e+12", "log10_rate_constant_per_s": {"rev-vdW-DF2": [11.3, 11.6, 11.8], "r²SCAN+rVV10": [11.0, 11.3, 11.5], "optB88-vdW": [11.4, 11.6, 11.8], "RPBE": [11.7, 11.8, 12.0], "range": [0.7, 0.5, 0.5], "range_without_RPBE": [0.4, 0.3, 0.3]}}, "backward": {"rev-vdW-DF2_zero_point_change_to_the_top_eV": 0.02, "rev-vdW-DF2_prefactor_over_the_top_at_300_°C_per_s": "7.4e+11", "log10_rate_constant_per_s": {"rev-vdW-DF2": [10.4, 10.6, 10.8], "r²SCAN+rVV10": [11.0, 11.1, 11.2], "optB88-vdW": [10.5, 10.7, 10.9], "RPBE": [7.9, 8.6, 9.0], "range": [3.1, 2.5, 2.2], "range_without_RPBE": [0.6, 0.5, 0.4]}}, "from_the_gas": {"about": "Of an ideal gas that is trapped at every collision, and then either leaves or takes this step, on 15 sites a nm².", "collisions_per_site_and_s_at_10_Pa": [6400.0, 5800.0, 5300.0], "log10_chance_per_collision": {"rev-vdW-DF2": [0.0, 0.0, 0.0], "r²SCAN+rVV10": [0.0, 0.0, 0.0], "optB88-vdW": [0.0, 0.0, 0.0], "RPBE": [-3.9, -4.3, -4.5], "range": [3.9, 4.3, 4.5], "range_without_RPBE": [0.0, 0.0, 0.0]}}}, "in_rev-vdW-DF2": {"apart": {"Al(CH3CH(CH2)CH3)2F*": "Al to 3 Al and 1 Ti; C to 1 Al; F to 1 Al", "Al(CH3CH(CH2)CH3)F*": "Al to 4 Al and 1 Ti; F to 1 Al", "CH3CH(CH2)CH3*": "C to 1 Al"}, "along_the_path": {"before": {"eV_against_the_top_on_the_structures_mesh": -0.08, "parting_Al1–C2_Å": 2.12, "bonded": "Al to 3 Al and 1 Ti; C to 1 Al; F to 1 Al"}, "top": {"eV_against_the_top_on_the_structures_mesh": 0.0, "parting_Al1–C2_Å": 2.63, "bonded": "Al to 4 Al and 1 Ti; C to 1 Al; F to 1 Al"}, "after": {"eV_against_the_top_on_the_structures_mesh": -0.06, "parting_Al1–C2_Å": 3.3, "bonded": "Al to 4 Al and 1 Ti; C to 1 Al; F to 1 Al"}}, "at_the_top": {"bonds_to_the_slab_Å": {"Al1–Al(s)": [2.71, 2.81, 2.99, 2.99], "Al1–Ti(s)": [2.74], "C2–Al(s)": [2.11], "F28–Al(s)": [1.88]}, "own_bonds_Å": {"C2–C5": 1.54, "C5–C7": 1.53, "C5–C11": 1.53, "Al1–C15": 1.99, "C15–C18": 1.54, "C18–C20": 1.53, "C18–C24": 1.53, "Al1–F28": 1.9}, "bader_charge_e": -1.23, "bader_charges_e": {"Al1": 1.27, "C2": -0.75, "C5": 0.08, "C7": 0.02, "C11": 0.01, "C15": -0.66, "C18": 0.07, "C20": 0.02, "C24": 0.01, "F28": -0.98}, "work_function_eV": {"clean": 4.27, "with_it": 4.24}, "d_band_centre_of_the_bonded_atoms_when_clean_eV": 1.13, "largest_move_of_a_slab_atom_Å": 0.33, "wavenumbers_cm-1": "91i 38 48 55 63 70 77 96 110 142 146 177 196 212 218 246 246 277 280 313 351 362 378 395 414 423 501 571 602 635 800 806 890 902 919 931 939 942 975 998 1043 1052 1141 1142 1149 1156 1181 1188 1297 1302 1311 1322 1339 1343 1359 1362 1375 1386 1422 1432 1434 1435 1444 1446 1448 1453 2822 2846 2873 2898 2902 2909 2916 2924 2926 2938 2957 2960 2977 2984 2985 2986 2991 2999", "structure_Å": "Al1 0.00 0.00 1.48; C2 2.25 0.98 2.43; H3 1.51 1.72 2.80; H4 3.19 1.57 2.38; C5 2.46 -0.09 3.52; H6 1.56 -0.72 3.62; C7 2.70 0.58 4.88; H8 1.86 1.24 5.15; H9 3.62 1.19 4.85; H10 2.82 -0.17 5.68; C11 3.62 -1.04 3.19; H12 4.55 -0.47 3.03; H13 3.79 -1.76 4.00; H14 3.41 -1.62 2.27; C15 -1.09 0.50 3.08; H16 -0.47 0.44 4.00; H17 -1.78 -0.37 3.14; C18 -1.91 1.80 3.08; H19 -2.29 1.97 2.05; C20 -3.13 1.70 3.99; H21 -3.78 0.87 3.69; H22 -3.73 2.63 3.96; H23 -2.83 1.53 5.03; C24 -1.05 3.01 3.46; H25 -0.65 2.89 4.48; H26 -1.63 3.94 3.43; H27 -0.19 3.14 2.78; F28 0.19 -1.84 1.89; Ti(s) -0.07 0.06 -1.26; Al(s) -0.13 -2.48 0.15; Al(s) -2.44 -0.80 -0.05; Al(s) -0.01 2.56 -0.05; Al(s) 2.29 0.86 0.32"}}, "notes": ["Whatever has over nine atoms other than H is in a wider cell than the rest. Each energy is taken against its own cell's clean slab.", "No barrier was sought between the gas and its adsorbed state."], "run_times": ["a search for a fragment's poses with the learned potential PET-MAD (140 atoms): 1,407 s on 16 vCPUs (AMD EPYC).", "a search for a step's saddles with the learned potential PET-MAD (140 atoms): 2,722 s on 16 vCPUs (AMD EPYC).", "rev-vdW-DF2 search for a saddle and its ends in our DFT code, with the learned potential PET-MAD choosing the steps, 2 runs (140 atoms): 485 to 3,112 s each on 16 vCPUs (AMD EPYC, Intel Xeon).", "rev-vdW-DF2 relaxation of a slab in our DFT code (112 atoms): 58 s on 16 vCPUs (AMD EPYC).", "rev-vdW-DF2 single point on a slab in our DFT code, with a search for lower electronic states, 3 runs (112 to 140 atoms): 32 to 489 s each on 16 vCPUs (AMD EPYC).", "r²SCAN+rVV10 single point on a slab in our DFT code, with a search for lower electronic states, 2 runs (112 to 140 atoms): 96 to 153 s each on 16 vCPUs (AMD EPYC).", "optB88-vdW single point on a slab in our DFT code, with a search for lower electronic states, 2 runs (112 to 140 atoms): 53 to 63 s each on 16 vCPUs (AMD EPYC).", "RPBE single point on a slab in our DFT code, with a search for lower electronic states, 2 runs (112 to 140 atoms): 35 to 51 s each on 16 vCPUs (AMD EPYC, Intel Xeon).", "searches for saddles and their ends with a learned potential, and not DFT (140 atoms): 37 s on one shared H100.", "rev-vdW-DF2 force constants of an adsorbate by finite differences in our DFT code, 5 runs (140 atoms): 947 to 4,239 s each on 16 vCPUs (AMD EPYC, Intel Xeon)."]}